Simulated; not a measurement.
{"formula": "KMgCl3", "space_group": "Pnma", "property": "spin–orbit splittings at the band edges", "method": {"name": "r²SCAN with spin–orbit coupling", "program": "dft", "known_error": "In our tests on 11 semiconductors with no atom heavier than tellurium, r²SCAN's split-off energies were typically 5% under the measured ones (in Carrier and Wei, arXiv:cond-mat/0403409), while its gaps are usually too narrow, and its spin splittings have had only one test against measurement (Sakano et al., arXiv:1205.3005)."}, "notes": ["The bands, and so the gap, were made self-consistent with spin–orbit coupling, with no atom moved.", "The crystal has an inversion, which with time reversal keeps every level twofold, so no band's spins are split.", "The remaining notes are on the crystal's structure and ground state.", "The gap of a halide in r²SCAN is typically 25 to 35% too narrow, by our tests."], "caution": "Some of these results are doubtful; see the notes after them.", "values": {"r²SCAN_gap_without_the_coupling_eV": 5.59, "r²SCAN_gap_with_the_coupling_eV": 5.58, "valence_top_at": "Γ", "conduction_bottom_at": "Γ", "valence_spin_splitting_meV": 0, "valence_spin_splitting_coefficient_α_eV_Å": 0, "conduction_spin_splitting_meV": 0, "conduction_spin_splitting_coefficient_α_eV_Å": 0}, "structure": {"cell": {"a": 7.016, "b": 9.9, "c": 6.936}, "sites": [["K", "4c", 0.0436, 0.25, 0.4894], ["Mg", "4a", 0, 0, 0], ["Cl", "4c", 0.4944, 0.25, 0.5588], ["Cl", "8d", 0.2114, 0.5299, 0.7109]], "relaxed_in": "r²SCAN", "starting_structure": "a calculated one from the Materials Project"}, "ground_state": {"method": "r²SCAN", "program": "dft", "energy_above_hull_meV_per_atom": 9, "magnetic_order": "none"}, "notes_on_the_results": {"notes": ["Without the coupling, the valence edge at Γ has three levels within 76 meV. With it, the second pair of levels there lies 47 meV lower than the first, and the third 98 meV lower. The closest fit to one threefold level has a split-off energy of 53 meV. That doesn't count as a value, since without the coupling another level lies only 141 meV beyond them, and may be among those pairs.", "Without the coupling, the conduction edge isn't a threefold level that lies clear of the other bands, so it gets no split-off energy.", "The remaining notes are on the crystal's structure and ground state.", "The crystal lies 9 meV per atom above another structure of this formula, one from Alexandria in space group Pnma too but with its atoms arranged differently."]}, "run_times": {"this_property": ["r²SCAN+SOC single point with band energies (20 atoms, 24 k-points, with a search for the band edges over many further k-points): 23 s on 16 vCPUs (AMD EPYC)."]}}